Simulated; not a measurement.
{"formula": "SrPo", "space_group": "Fm-3m", "property": "electronic permittivity and Born charges", "method": {"name": "HSE06 perturbation theory, with the ions held, on the structure from r²SCAN+rVV10", "program": "dft", "known_error": "In our tests of HSE06 on 19 crystals without moments, the electronic permittivity was typically 2% from the measured one, and at worst 35% too low, but no tested crystal had Po."}, "notes": ["The indices and the reflectance, at normal incidence, hold well below the gap and above the vibrations, and the polarisability is by Clausius and Mossotti's relation.", "The structure's stability wasn't tested in HSE06.", "The values leave out spin–orbit coupling.", "The remaining notes are on the crystal's structure and ground state.", "Rough estimates, from structures that learned potentials relaxed, put some other structures of this formula higher, and DFT didn't calculate them.", "Nearly all the compounds of Po from which the hull is built are copies of like elements' compounds, so a missing competing phase is likelier than usual.", "Without spin–orbit coupling, the gap in r²SCAN+rVV10 of a compound of Pb, Bi or Po can be far wider than the real one, as it is in PbTe and Bi₂Te₃.", "With spin–orbit coupling a gap in r²SCAN+rVV10 is usually too narrow, so it needn't be nearer the real one than the gap without."], "values": {"electronic_permittivity": 6.14, "refractive_index": 2.48, "principal_refractive_indices": [2.477, 2.477, 2.477], "birefringence": 0.0, "reflectance_below_the_gap": 0.18, "electronic_polarisability_Å3_per_formula_unit": 11.9, "electronic_permittivity_tensor": [[6.14, 0, 0], [0, 6.14, 0], [0, 0, 6.14]], "born_charges_e": [{"site": "Sr", "mean": 2.37}, {"site": "Po", "mean": -2.37}]}, "structure": {"cell": {"a": 6.811}, "sites": [["Sr", "4a", 0, 0, 0], ["Po", "4b", 0.5, 0.5, 0.5]], "relaxed_in": "r²SCAN+rVV10", "starting_structure": "a measured one from the Crystallography Open Database"}, "ground_state": {"method": "r²SCAN+rVV10", "program": "dft", "energy_above_hull_meV_per_atom": 0, "magnetic_order": "none"}, "run_times": {"this_property": ["HSE06 single point (2 atoms, 4×4×4 k-mesh): 6 s on 16 vCPUs (AMD EPYC).", "HSE06 DFPT permittivity and Born charges with their ground state (2 atoms, 4×4×4 k-mesh, 6×6×6 k-mesh for the field's response in a reduced basis, 8×8×8 k-mesh for the sum of the electric susceptibility, 3×3×3 k-mesh for the exact exchange in that response): 61 s on 16 vCPUs (AMD EPYC).", "Together these used 18 vCPU-minutes."]}}